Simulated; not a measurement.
{"formula": "La5Y", "space_group": "Cmmm", "property": "orbital make-up of the electronic states", "method": {"name": "r²SCAN, with Löwdin's projections of the states", "program": "our DFT code", "known_error": "In our tests on 61 crystals, our DFT code and VASP agreed within 0.05 eV on a centre and 1 point on a share nine times in ten, but another choice of orbitals often changes a share by 10 to 60% of itself, and typically moves a centre by 0.1 eV, or by 0.3 for an early metal's d and 0.7 for a metal's p."}, "notes": ["Our DFT code projects the states on free atoms' orbitals, made orthogonal by Löwdin's method, and our own script averages over energy, so counts and shares are approximate.", "The remaining notes are on the crystal's structure and ground state.", "r²SCAN can give a metal moments that are too large, or that the real one lacks, and can choose the wrong order."], "caution": "Some of these results are doubtful; see the notes after them.", "structure": {"cell": {"a": 5.35, "b": 15.633, "c": 5.342}, "sites": [["La", "2a", 0, 0, 0], ["La", "4i", 0, 0.3338, 0], ["La", "4j", 0, 0.1679, 0.5], ["Y", "2c", 0.5, 0, 0.5]], "relaxed_in": "r²SCAN", "starting_structure": "a calculated one from the Alexandria database"}, "values": {"filled_shells": null, "shares_at_the_fermi_level_percent": null}, "ground_state": {"method": "r²SCAN", "program": "our DFT code", "energy_above_hull_meV_per_atom": 6, "magnetic_order": "antiferromagnetic"}, "notes_on_the_results": {"notes": ["A run for this analysis departs from the ground state's: a moment differs by 0.23 μB. So one of the two isn't converged, or they are in different states. For that reason its figures, which follow, don't count as the crystal's values. Filled states per atom, of the shells that this analysis covers, with their centre, and in brackets their mean energies around the 10% and the 90% mark: La 5d, 2.3 electrons at −0.84 eV (−1.68 to −0.15); La 4f, 0.1 electrons at −0.50 eV (−1.23 to −0.06); Y 4d, 1.7 electrons at −0.73 eV (−1.44 to −0.11). Energies are from the Fermi level, and states are counted down to −12 eV, or −17 for La 5d and Y 4d. A shell may have gaps between its marks, and a little weight in a distant band can pull either one far out. The d shells of La and Y are wide enough to take in part of their neighbours' states, so their counts can be too high. The f shell of La is empty in the free atom, so what is counted in it is mixed in from other states, and depends much on the projection.", "A run for this analysis departs from the ground state's: a moment differs by 0.23 μB. So one of the two isn't converged, or they are in different states. For that reason its figures, which follow, don't count as the crystal's values. States at the Fermi level, per eV and per atom of each element: La 5d 1.092, La 4f 0.111 and Y 4d 1.071. So the states there are 70% La 5d, 7% La 4f, 14% Y 4d and 9% in other orbitals. The d shells of La and Y are wide enough to take in part of their neighbours' states, so their shares can be too high. The f shell of La is empty in the free atom, so its share depends much on the projection. All the states, of both spins, per eV and atom: 1.291 at the Fermi level. Below it they average 1.694 over 0.3 eV and 1.599 over 1.5 eV, and above it 1.530 and 1.698. Within 1.5 eV of the Fermi level, and averaged over about 0.1 eV, that density is highest (1.98) at +0.90 eV. It is lowest (1.29) at the Fermi level.", "The remaining notes are on the crystal's structure and ground state.", "In its magnetic order, a distortion shifts atoms by up to 0.02 Å, which is averaged out in the structure that is given."]}, "run_times": {"this_property": ["Our DFT code, r²SCAN single point with density of states, 4 runs (24 atoms, 432-point k-mesh for the density of states, spin-polarised): from 6.5 min (147 k-points) to 87 min (300 k-points) on 16 vCPUs (AMD EPYC), summing to 2.3 h."]}}